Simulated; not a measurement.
{"formula": "RbNaZn2Br6", "space_group": "C2/c", "property": "refractive index and optical absorption", "method": {"name": "r²SCAN+rVV10 by independent particles, moved to HSE06's gap, without excitons, local fields, phonons or spin–orbit coupling", "program": "dft", "known_error": "In our tests on 54 crystals with direct gaps over 1.2 eV, it missed the refractive index measured below the gap by 3% on average, while Abbe numbers were about a quarter too high, and absorption near the edge was often only half the measured."}, "notes": ["The onsets rest on HSE06's gap, which is too narrow in such halides, and leave out excitons, which lower a real edge and so take back part of that error. In our tests on five, that gap lay from 1.5 eV under the measured edge of absorption to 0.3 above it.", "The remaining notes are on the crystal's structure and ground state.", "The gap of a halide in r²SCAN+rVV10 is typically 25 to 35% too narrow, by our tests."], "caution": "Some of these results are doubtful; see the notes after them.", "values": {"refractive_index_at_long_wavelengths": 1.7, "electronic_permittivity": 2.87, "refractive_index_at_589_nm": 1.73, "refractive_index_at_589_nm_by_polarisation": {"along c": 1.71, "along b": 1.72, "perpendicular to the bc plane": 1.75}, "birefringence_at_long_wavelengths": 0.037, "birefringence_at_589_nm": 0.04, "abbe_number": 31, "onset_of_direct_absorption_at_1_per_μm_eV": 4.75, "onset_above_band_gap_eV": 0.07, "onset_of_direct_absorption_at_10_per_μm_eV": 5.5, "direct_absorption_at_589_nm_per_μm": 0, "efficiency_of_an_ideal_solar_cell_0.5_μm_thick_by_direct_absorption_percent": 0.0}, "structure": {"cell": {"a": 14.109, "b": 14.642, "c": 6.919, "beta": 103.45}, "sites": [["Rb", "4e", 0, 0.1265, 0.25], ["Na", "4e", 0, 0.5998, 0.25], ["Zn", "8f", 0.2058, 0.4177, 0.1944], ["Br", "8f", 0.1211, 0.2889, 0.0401], ["Br", "8f", 0.1255, 0.0759, 0.7208], ["Br", "8f", 0.1331, 0.4474, 0.4897]], "relaxed_in": "r²SCAN+rVV10", "starting_structure": "a calculated one from the Alexandria database"}, "ground_state": {"method": "r²SCAN+rVV10", "program": "dft", "energy_above_hull_meV_per_atom": 58, "magnetic_order": "none"}, "notes_on_the_results": {"notes": ["Every transition is moved up by 0.72 eV, which makes the least direct gap 4.69 eV, as in HSE06. That is also its band gap.", "The transition across r²SCAN+rVV10's least direct gap, at Γ, is allowed: its Kane energy 2|p|²/m is 1.60 eV, as a mean over polarisations. Another strong transition lies only 0.09 eV higher, and isn't counted.", "Some polarisation reaches 1 per μm at 4.70 eV, and at 5.06 eV all of them do, a spread of 0.37 eV. The first polarisation lies at 36° from c and the last at 51° from c, 87° apart.", "Up to 12 eV, the mean ε₂, smoothed by 0.1 eV, has a peak of 4.1 at 9.4 eV.", "Spin–orbit coupling, which is left out, narrows the band gap by 0.08 eV, and may move the onsets by as much."]}, "run_times": {"this_property": ["HSE06 single point with band energies (20 atoms, 12 k-points, bands at 3 k-points): 24 s on 32 vCPUs (Intel Xeon).", "r²SCAN+rVV10 single point with independent-particle optics (20 atoms, 30 k-points, 203 bands, k·p interpolation between the k-points): 55 s on 16 vCPUs (Intel Xeon).", "r²SCAN+rVV10 single point with independent-particle optics (20 atoms, 30 k-points, 1 k-point for the optics, 56 empty bands): 29 s on 16 vCPUs (Intel Xeon).", "Together these used 35 vCPU-minutes."]}}